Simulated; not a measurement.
{"material": "amorphous Zr₆₉Ca₁₉B₇P₅", "nominal_atomic_percent": {"B": 7.0, "Ca": 19.0, "P": 5.0, "Zr": 69.0}, "how_its_cells_were_made": "The learned potential PET-MAD-S 1.6 cooled 6 melts of about 100 atoms (starting temperature 3600 to 4100 K) at 99 to 110 K/ps, with its pressure corrected to DFT's, to 45% of their starting temperature, and then to 300 K in a few ps. VASP, in r²SCAN at one k-point, without spin, then relaxed each glass's atoms and volume at 0 K. So fast a quench leaves more disorder than a real glass has, and the composition may really crystallise or unmix.", "caution": "Some of these results are doubtful; see the notes after them.", "cell": "Number 6 of 6. One cell's values scatter about the glass's.", "atoms_in_the_cell": {"B": 7, "Ca": 19, "P": 5, "Zr": 69}, "structure": {"method": "A learned potential's quench, relaxed in r²SCAN by VASP.", "cubic_cell_side_angstrom": 13.414, "positions_angstrom": {"B": [[6.22, 9.19, 7.09], [8.69, 11.39, 5.22], [13.41, 11.35, 5.57], [0.25, 10.2, 9.18], [13.31, 7.63, 2.68], [3.83, 11.44, 6.01], [6.68, 8.68, 3.45]], "Ca": [[8.53, 4.58, 4.96], [5.94, 1.91, 9.37], [2.11, 4.93, 2.21], [8.87, 3.56, 1.76], [11.85, 5.28, 2.73], [9.61, 2.79, 12.04], [11.64, 7.31, 5.48], [5.2, 9.99, 1.56], [8.27, 9.37, 0.98], [13.15, 6.62, 0.1], [12.12, 4.73, 11.2], [8.84, 2.4, 7.67], [11.56, 4.8, 7.8], [3.97, 9.95, 11.58], [11.91, 1.41, 9.61], [2.38, 6.44, 11.57], [3.82, 0.19, 11.56], [6.81, 8.0, 11.88], [5.92, 11.4, 8.78]], "P": [[11.3, 1.13, 6.87], [3.18, 2.92, 10.01], [5.85, 2.55, 6.12], [0.76, 6.71, 7.22], [1.04, 0.1, 13.22]], "Zr": [[4.69, 5.08, 9.91], [11.32, 8.57, 1.82], [12.32, 13.31, 4.79], [2.62, 10.27, 4.19], [1.14, 2.09, 11.54], [2.06, 0.79, 8.76], [5.37, 0.04, 1.19], [6.26, 4.97, 7.43], [6.54, 2.02, 12.67], [0.59, 9.41, 6.79], [3.48, 2.08, 4.39], [3.91, 9.07, 6.67], [0.7, 9.36, 11.59], [1.8, 8.56, 1.58], [3.49, 6.21, 7.08], [9.82, 12.49, 7.62], [9.69, 7.24, 10.17], [5.4, 3.71, 1.69], [8.75, 6.89, 7.52], [9.81, 11.66, 12.9], [3.56, 3.22, 7.36], [6.54, 1.59, 3.69], [6.01, 7.75, 8.84], [4.36, 7.69, 3.54], [1.24, 4.55, 5.63], [0.46, 2.09, 6.78], [0.67, 13.09, 2.4], [4.18, 12.71, 3.68], [7.26, 13.15, 6.19], [2.34, 8.34, 9.09], [0.92, 12.25, 10.83], [8.81, 8.98, 4.18], [9.48, 0.44, 4.72], [0.52, 2.27, 3.56], [4.43, 6.56, 0.74], [2.76, 1.65, 1.27], [8.69, 13.23, 10.49], [2.5, 11.31, 8.27], [1.81, 12.92, 5.63], [6.82, 12.09, 12.36], [11.87, 0.35, 12.71], [7.63, 11.99, 3.09], [6.61, 5.1, 12.78], [9.56, 6.4, 13.27], [12.98, 12.29, 7.8], [11.66, 11.26, 10.64], [13.14, 2.61, 0.68], [8.38, 9.88, 7.17], [10.64, 11.54, 2.59], [12.94, 7.64, 9.46], [13.28, 10.12, 3.49], [1.35, 4.62, 8.81], [6.52, 7.35, 5.58], [8.36, 0.41, 0.94], [4.92, 4.71, 4.57], [11.16, 9.53, 8.32], [12.97, 11.08, 0.26], [11.18, 1.07, 2.25], [11.55, 2.93, 4.92], [4.5, 0.2, 6.65], [1.43, 7.4, 4.52], [11.09, 10.64, 5.56], [6.01, 10.5, 5.09], [2.57, 11.59, 0.95], [11.02, 8.75, 12.2], [7.01, 6.56, 2.4], [3.84, 3.59, 12.56], [7.87, 4.98, 9.94], [8.66, 10.23, 10.47]]}}, "density": {"method": "The volume that VASP's r²SCAN gave after the learned potential's quench.", "known_error": "Against 31 measured amorphous metals it was 3% high on average, and its root-mean-square error in a change was 9%.", "g_per_cm3": 5.01}, "resistivity": {"method": "Calculated by the Kubo–Greenwood formula, in r²SCAN without spin, by our plane-wave PAW DFT code, at 500 eV on a shifted 3×3×3 mesh. The formula's delta function is broadened to a half-width of 0.1 eV at 1/e of its height. The conductivity is averaged over the axes. The structure is VASP's relaxed one, with no thermal motion, so the temperature enters only by the Fermi function. Spin–orbit coupling, localisation beyond the cell, and a real sample's impurities, voids and surfaces are left out.", "known_error": "It narrowly missed our bar on 93 measured amorphous metals with under 40% of Mn, Fe and Co. It was about 10% low on average, and the root-mean-square error of the logarithm was 26% (32% among films), against 53% for one constant. By a split made afterwards, the 71 that are based on transition metals give 21% against 28%, with 83% of clearly different pairs in the right order, where our bar is 85%. All ten that measure over 300 µΩ cm came out at 0.4 to 0.7 of that. Only one of the 93 held nitrogen, and none was a boride or phosphide of an early transition metal.", "cautions": ["Some of these results are doubtful; see the notes after them."], "at_300_k_microohm_cm": 228.0, "at_other_broadenings_microohm_cm": {"0.05 eV": 233.0, "0.2 eV": 211.0, "0.4 eV": 195.0}, "notes_on_the_results": {"cautions": ["In this cell, the program found no broadening at which the conductivity is level at 300 K.", "The ten checked alloys that were calculated at over 200 µΩ cm came out at 0.5 to 1.4 of their measured values, and mostly too low."]}}, "density_of_states": {"method": "Our sums over the same levels, in r²SCAN without spin, by our plane-wave PAW DFT code, each broadened by exp(−x²/s²) with s = 0.15 eV, and counting both spins.", "known_error": "It wasn't checked against measurements. A measured Sommerfeld coefficient is larger than the bare one, by the electrons' coupling to vibrations and spins.", "at_the_fermi_level_per_ev_and_atom": 0.95}, "notes_on_the_results": {"caution": ["Some or all of this alloy's cells have partly unmixed, into domains about as wide as a cell. So the values can depend on the cell's size, and needn't be a uniform glass's."]}, "run_times": ["r²SCAN ground state and Kubo–Greenwood sums in our DFT code (100 atoms): 398 s on 16 vCPUs (AMD EPYC)."]}